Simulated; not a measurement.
{"formula": "BaO2", "space_group": "I4/mmm", "property": "Seebeck coefficient against doping and temperature", "of": {"carriers": "holes"}, "method": {"name": "Boltzmann equation at a constant relaxation time, on r²SCAN's bands with spin–orbit coupling", "program": "The DFT code and BoltzTraP2 26.3.1", "known_error": "In our only tests with gaps over 1 eV in r²SCAN, on three oxides and TiCoSb, whose gaps reach 2.2 eV, it fell short of all 14 measured coefficients, typically by a third."}, "notes": ["BoltzTraP2 interpolated the bands from 282 k-points that symmetry leaves distinct, and misses further points near the edges by about 1 meV.", "Each mass is that of one parabolic band with as many holes and the same conductivity or Seebeck coefficient.", "The values without an axis are for grains of all orientations side by side.", "While one sign of carrier conducts, the coefficient depends on how the relaxation time changes with energy, and not on its length. The second set of values has scattering in proportion to the density of states, which in doped crystals missed measurements by more, nearly always falling short, and sometimes had the wrong sign.", "Doping only moves the Fermi level in the static crystal's bands, which is crude at 10²¹ per cm³. Phonon drag and polarons are left out, and whether the crystal can be so doped or so heated isn't calculated.", "The remaining notes are on the crystal's structure and ground state.", "The gap in r²SCAN is typically 20 to 30% too narrow, by our tests."], "caution": "Some of these results are doubtful; see the notes after them.", "values": {"net_doping_per_cm3": [1e+18, 1e+19, 1e+20, 1e+21], "seebeck_coefficient_microvolt_per_K": {"300 K": [726, 529, 334, 163], "600 K": [848, 650, 452, 263], "900 K": [906, 708, 510, 315]}, "seebeck_coefficient_with_scattering_by_density_of_states_microvolt_per_K": {"300 K": [639, 442, 252, 101], "600 K": [760, 562, 366, 185], "900 K": [837, 639, 441, 253]}, "seebeck_coefficient_by_axis_microvolt_per_K": {"a": {"300 K": [731, 534, 339, 169], "600 K": [859, 661, 464, 275], "900 K": [923, 725, 527, 332]}, "c": {"300 K": [724, 526, 332, 160], "600 K": [842, 644, 446, 257], "900 K": [897, 699, 501, 306]}}, "conductivity_over_relaxation_time_1e18_per_ohm_m_s": {"300 K": [0.0093, 0.093, 0.93, 9.3], "600 K": [0.0094, 0.094, 0.94, 9.4], "900 K": [0.0093, 0.093, 0.93, 9.3]}, "conductivity_over_relaxation_time_by_axis_1e18_per_ohm_m_s": {"a": {"300 K": [0.0045, 0.045, 0.45, 4.7], "600 K": [0.0049, 0.049, 0.49, 5.0], "900 K": [0.0052, 0.052, 0.52, 5.2]}, "c": {"300 K": [0.019, 0.19, 1.9, 19], "600 K": [0.018, 0.18, 1.8, 18], "900 K": [0.018, 0.18, 1.8, 17]}}, "fermi_level_below_the_valence_band_top_eV": {"300 K": [-0.14, -0.08, -0.02, 0.06], "600 K": [-0.36, -0.24, -0.12, 0.01], "900 K": [-0.6, -0.42, -0.24, -0.05]}, "conductivity_mass_in_electron_masses": {"300 K": [3.0, 3.0, 3.0, 3.0], "600 K": [3.0, 3.0, 3.0, 3.0], "900 K": [3.0, 3.0, 3.0, 3.0]}, "seebeck_mass_in_electron_masses": {"300 K": [6.1, 6.1, 6.2, 6.9], "600 K": [7.8, 7.8, 7.8, 8.2], "900 K": [8.2, 8.2, 8.2, 8.3]}, "highest_power_factor_over_relaxation_time_1e10_W_per_m_K2_s": {"300 K": 25, "600 K": 65, "900 K": 92}, "doping_at_that_power_factor_per_cm3": {"300 K": 1e+21, "600 K": 1e+21, "900 K": 1e+21}, "seebeck_coefficient_at_that_power_factor_microvolt_per_K": {"300 K": 163, "600 K": 263, "900 K": 315}, "gap_of_these_bands_eV": 2.68}, "structure": {"cell": {"a": 3.81, "c": 6.858}, "sites": [["Ba", "2a", 0, 0, 0], ["O", "4e", 0, 0, 0.3921]], "relaxed_in": "r²SCAN", "starting_structure": "a measured one from the Crystallography Open Database"}, "ground_state": {"method": "r²SCAN", "program": "dft", "energy_above_hull_meV_per_atom": 0, "magnetic_order": "none"}, "notes_on_the_results": {"notes": ["The bands have a gap of 2.68 eV, against a gap of 2.69 eV without spin–orbit coupling.", "Within 0.3 eV of their top, the valence bands have maxima at the zone-boundary point k = (0, 0, 1) (one valley) and at the zone-boundary point k = (0, 0, 1) (one valley, 0.03 eV lower). Here k is in the reciprocal axes of the conventional cell. Valleys with a barrier of under 15 meV between them count as one.", "The highest power factor is sought among the dopings of 10¹⁷ to 10²¹ per cm³ that give the coefficient the carriers' own sign, and leave the Fermi level within 0.5 eV of the gap. At 300, 600 and 900 K it is still rising at one of those limits.", "The remaining notes are on the crystal's structure and ground state.", "Learned potentials relaxed some other structures of this formula and put them higher, and DFT didn't calculate them, so one may still be lower."]}, "run_times": {"this_property": ["r²SCAN+SOC single point with band energies, 3 runs (3 atoms, 200 k-points): from 8 s (bands at 35 k-points) to 32 s (bands at 191 k-points) on 4 vCPUs (AMD EPYC), summing to 55 s.", "BoltzTraP2, band interpolation and Boltzmann transport (3 atoms, 3 bands, 282 irreducible k-points): 10 s on 4 vCPUs (Intel Xeon).", "BoltzTraP2, band interpolation and search for valleys (3 atoms, 3 bands, 282 irreducible k-points): 5 s on 4 vCPUs (Intel Xeon).", "Together these used 4.7 vCPU-minutes."]}}